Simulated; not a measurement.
{"material": "amorphous SiO₂/largely crystalline HfO₂ with an oxide layer of 75% Pb and 25% Sr", "family": "dipole layers between amorphous silica and largely crystalline hafnia", "design": {"dopant": "Pb", "codopant": "Sr", "share": 25}, "added_cations_1e14_per_cm2": {"Pb": 5.44, "Sr": 1.81}, "method": "Learned potentials made this structure. NEP89 quenched the two films, and PET-MAD relaxed them, and then, with every mass set to 25 u, melted the middle of the stack at 5000 K, held it at 3200 K for 4.5 ps, cooled it to 1400 K in 9 ps and then to 100 K, and relaxed it. r²SCAN at 500 eV (PAW, Γ point, dipole correction) then relaxed it for up to 12 steps, towards 0.12 eV/Å. Atoms tagged 0 stayed where the potentials put them, and those tagged 2 moved as one body. The undoped stacks' and crystalline oxides' values were calculated beforehand in the DFT code, with the same PAW files. A threshold shift is the vacuum step of a blank, which is the same stack with a layer of HfO₂, less this stack's.", "check_against_measurements": "This method missed its check: for six elements, differences between mean shifts were 0.32 V off, where 0.25 was allowed and predicting no change gives 0.44. That supports a large change's direction, and not its size. The other quantities are unchecked. No measured shift was compared for Pb. Measured with Sr alone, in other stacks: the most negative of five caps of unknown dose (Kirsch et al., Applied Physics Letters, 2008), whose shifts were 0.25 to 0.6 V in size (Sivasubramani et al., VLSI Symposium 2007).", "limits": "There is no silicon channel, gate metal or fixed charge, and the layer was put at the interface by hand. The potentials have no explicit long-range electrostatics. PET-MAD's energies favour large dipoles more than r²SCAN's do, so it probably exaggerates differences between layers. The slab's free faces can set its gap. The melt's height is fixed by an assumed volume for each oxide, which the added thickness mostly repeats.", "note": "This is one small glass. Its step scatters from glass to glass by 0.6 to 1.2 V, depending on the layer, so only the mean of many is a prediction. A state's shares are as the DFT code divides it among the atoms, and another division would give other shares.", "zero_of_the_shifts": "The blank only adds HfO₂ to HfO₂, which should shift nothing, yet its vacuum step lies 0.26 ± 0.05 V from that of the stack with no layer, for an unknown cause. So the zero of these shifts is unsure by about that much, and those from the blank were mostly more negative than the measured ones.", "threshold_shift_of_all_cells_V": {"mean": -1.01, "standard_error": 0.082, "cells": 128, "mean_from_the_stack_with_no_layer": -0.745}, "r2SCAN": {"vacuum_step_hafnia_less_silica_eV": -1.832, "slab_gap_eV": 3.523, "highest_filled_state_shares": {"O": 0.89, "Si": 0.03, "Hf": 0.01, "Pb": 0.06, "Sr": 0.03}, "lowest_empty_state_shares": {"O": 0.39, "Si": 0.01, "Hf": 0.08, "Pb": 0.51, "Sr": 0.01}, "threshold_shift_V": -0.095, "largest_force_left_eV_per_angstrom": 0.086, "dopants": {"Pb": {"effective_coordination_number": 3.38, "oxygen_bond_angstrom": 2.338, "share_of_its_oxygens_on_Si": 0.31, "share_of_its_oxygens_on_Hf": 0.69}, "Sr": {"effective_coordination_number": 4.62, "oxygen_bond_angstrom": 2.461, "share_of_its_oxygens_on_Si": 0.67, "share_of_its_oxygens_on_Hf": 0.44}}, "Si_O_Si_bridges": 45, "oxygens_on_one_Si": 7, "O_O_bonds": 0}, "structure_from_the_learned_potentials": {"cell_angstrom": [10.5, 10.5, 29.0], "elements": "O O O O Si O O Si Si Si O O Si O O O O Si Si O O O O O Si Si O Si O O O O O Si Si Si O Si Si Si Si O O O O O O Si O O O O O O O O O O Si Si Si O O Si O O Si O O O Si O O O O O Hf O O Hf O O O O Hf O O O O O O O Hf O Hf O Hf O O Hf O O Hf Hf Hf Hf O Hf Hf O O Hf O O Hf O O O O O O Hf Hf O Hf O O O O O Hf Hf Hf O O Hf O Hf O O Hf O O O O O Pb Pb Pb Pb O Sr O Sr O O O Pb Pb O", "tags": "1011010000011000100100010110010101111111100011011001010111101110100100012111122221221221111122111222111211122112121221212111211212122222122112221111111111111111", "positions_angstrom": [[1.836, 6.141, 10.516], [8.428, 9.501, 7.196], [1.194, 2.596, 9.401], [1.84, 5.424, 13.786], [6.46, 1.243, 5.72], [0.115, 6.28, 12.314], [7.334, 5.438, 5.437], [0.918, 10.482, 6.234], [5.293, 10.36, 7.965], [8.407, 6.592, 5.895], [3.147, 2.494, 5.803], [8.595, 4.652, 12.464], [7.059, 8.018, 11.008], [2.041, 4.934, 5.773], [6.105, 4.55, 7.687], [6.341, 0.931, 7.312], [5.259, 0.016, 9.557], [0.314, 2.493, 8.047], [7.405, 8.448, 7.892], [1.958, 9.772, 10.018], [0.814, 1.424, 6.957], [8.409, 8.034, 5.065], [5.873, 8.886, 7.503], [4.871, 5.176, 9.933], [0.693, 5.272, 6.641], [4.972, 1.424, 10.322], [5.424, 1.299, 11.925], [3.574, 0.929, 5.848], [9.287, 2.164, 8.44], [5.334, 2.727, 9.452], [3.861, 0.274, 7.324], [3.368, 1.473, 10.438], [2.281, 0.068, 5.336], [0.648, 9.438, 9.079], [1.749, 5.5, 12.119], [9.316, 5.8, 11.471], [8.13, 6.874, 11.412], [0.674, 6.415, 9.432], [9.072, 1.329, 9.804], [7.32, 5.007, 13.444], [2.447, 0.34, 11.138], [7.872, 6.982, 7.388], [10.147, 10.115, 5.286], [5.003, 0.852, 5.05], [7.11, 9.142, 12.133], [0.157, 7.957, 9.472], [0.218, 3.897, 7.306], [4.392, 0.73, 13.223], [1.252, 1.234, 11.748], [9.927, 5.966, 5.87], [1.153, 6.205, 7.869], [5.564, 7.322, 11.145], [7.592, 0.254, 5.06], [3.548, 5.669, 12.156], [3.555, 4.084, 7.814], [7.614, 0.979, 10.313], [3.78, 1.968, 13.976], [7.696, 6.259, 14.442], [0.783, 2.609, 10.997], [6.264, 4.364, 6.055], [4.953, 5.839, 11.39], [10.018, 10.498, 9.573], [9.869, 5.503, 9.956], [4.898, 4.13, 8.727], [9.671, 2.335, 10.989], [6.743, 2.852, 5.605], [3.355, 4.049, 6.188], [1.321, 3.911, 11.743], [0.94, 9.397, 7.438], [4.732, 4.597, 5.5], [8.635, 9.6, 5.587], [7.43, 8.468, 9.503], [4.546, 9.571, 22.134], [1.042, 3.972, 19.035], [8.48, 0.775, 20.28], [6.821, 3.995, 17.976], [7.019, 5.503, 16.367], [7.315, 0.824, 23.894], [2.017, 9.569, 21.928], [0.775, 2.571, 23.517], [7.314, 7.827, 23.906], [5.059, 5.035, 16.479], [7.314, 4.32, 23.9], [4.871, 4.325, 23.943], [4.487, 7.688, 17.578], [4.871, 7.819, 23.945], [4.55, 2.573, 22.129], [8.1, 7.828, 20.227], [1.156, 1.092, 19.034], [8.597, 4.424, 20.235], [3.281, 4.402, 20.282], [0.164, 6.333, 19.176], [6.02, 2.572, 23.523], [9.793, 9.57, 22.137], [4.75, 4.523, 18.456], [3.188, 6.049, 18.133], [7.273, 2.696, 19.703], [4.873, 0.824, 23.945], [7.266, 6.08, 21.945], [6.018, 9.571, 23.526], [8.29, 9.538, 18.219], [5.943, 4.184, 20.213], [9.696, 4.493, 18.436], [0.769, 6.072, 23.519], [2.406, 2.547, 19.685], [2.145, 9.679, 19.737], [2.851, 9.178, 17.95], [3.432, 7.821, 22.414], [6.014, 6.072, 23.526], [9.263, 4.579, 16.462], [6.238, 7.429, 16.434], [8.679, 7.823, 22.428], [6.155, 1.11, 19.286], [7.264, 9.573, 21.941], [7.138, 5.932, 19.886], [4.549, 6.073, 22.126], [10.127, 4.325, 23.948], [5.318, 10.289, 14.161], [2.068, 7.824, 23.892], [5.493, 9.123, 18.653], [9.795, 6.075, 22.133], [2.057, 5.978, 19.752], [6.98, 9.753, 19.777], [3.299, 0.768, 20.324], [3.435, 4.322, 22.411], [3.641, 8.007, 15.761], [9.05, 2.548, 18.471], [2.021, 2.574, 21.928], [5.52, 6.448, 18.953], [2.068, 4.318, 23.885], [9.783, 0.632, 18.548], [3.436, 0.822, 22.412], [8.682, 4.324, 22.426], [10.128, 0.823, 23.946], [9.797, 2.575, 22.134], [0.773, 9.569, 23.518], [2.882, 7.806, 20.277], [8.685, 0.823, 22.423], [2.068, 0.819, 23.882], [7.148, 1.129, 16.429], [9.558, 7.843, 18.417], [2.018, 6.078, 21.932], [10.126, 7.82, 23.95], [7.27, 2.577, 21.939], [9.942, 0.43, 16.608], [3.317, 10.242, 12.392], [5.245, 8.053, 14.15], [7.618, 0.695, 12.464], [8.101, 9.714, 15.869], [1.743, 9.257, 15.996], [8.244, 6.21, 18.121], [10.323, 6.127, 14.777], [5.96, 5.124, 12.523], [3.918, 4.27, 14.314], [6.964, 3.95, 14.652], [0.203, 9.267, 19.306], [3.758, 2.773, 18.241], [8.69, 2.473, 15.507], [5.062, 0.838, 17.229], [10.362, 7.858, 16.619]]}, "structure_after_r2SCAN": {"cell_angstrom": [10.5, 10.5, 29.0], "elements": "O O O O Si O O Si Si Si O O Si O O O O Si Si O O O O O Si Si O Si O O O O O Si Si Si O Si Si Si Si O O O O O O Si O O O O O O O O O O Si Si Si O O Si O O Si O O O Si O O O O O Hf O O Hf O O O O Hf O O O O O O O Hf O Hf O Hf O O Hf O O Hf Hf Hf Hf O Hf Hf O O Hf O O Hf O O O O O O Hf Hf O Hf O O O O O Hf Hf Hf O O Hf O Hf O O Hf O O O O O Pb Pb Pb Pb O Sr O Sr O O O Pb Pb O", "tags": "1011010000011000100100010110010101111111100011011001010111101110100100012111122221221221111122111222111211122112121221212111211212122222122112221111111111111111", "positions_angstrom": [[1.8, 6.142, 10.463], [8.428, 9.501, 7.196], [1.196, 2.573, 9.399], [1.791, 5.5, 13.695], [6.46, 1.243, 5.72], [0.04, 6.247, 12.182], [7.334, 5.438, 5.437], [0.918, 10.482, 6.234], [5.293, 10.36, 7.965], [8.407, 6.592, 5.895], [3.147, 2.494, 5.803], [8.524, 4.582, 12.261], [7.05, 8.033, 10.957], [2.041, 4.934, 5.773], [6.105, 4.55, 7.687], [6.341, 0.931, 7.312], [5.258, 0.03, 9.558], [0.314, 2.493, 8.047], [7.405, 8.448, 7.892], [1.959, 9.76, 10.012], [0.814, 1.424, 6.957], [8.409, 8.034, 5.065], [5.873, 8.886, 7.503], [4.786, 5.259, 9.835], [0.693, 5.272, 6.641], [4.973, 1.442, 10.308], [5.418, 1.348, 11.912], [3.574, 0.929, 5.848], [9.287, 2.164, 8.44], [5.352, 2.767, 9.492], [3.861, 0.274, 7.324], [3.369, 1.481, 10.416], [2.281, 0.068, 5.336], [0.642, 9.433, 9.07], [1.708, 5.514, 12.042], [9.256, 5.754, 11.331], [8.07, 6.826, 11.288], [0.637, 6.421, 9.392], [9.072, 1.316, 9.785], [7.274, 5.053, 13.219], [2.462, 0.337, 11.111], [7.872, 6.982, 7.388], [10.147, 10.115, 5.286], [5.003, 0.852, 5.05], [7.156, 9.128, 12.105], [0.128, 7.961, 9.466], [0.218, 3.897, 7.306], [4.422, 0.743, 13.19], [1.278, 1.224, 11.752], [9.927, 5.966, 5.87], [1.153, 6.205, 7.869], [5.526, 7.396, 11.031], [7.592, 0.254, 5.06], [3.507, 5.741, 12.072], [3.555, 4.084, 7.814], [7.602, 0.986, 10.268], [3.796, 1.925, 14.029], [7.666, 6.361, 14.129], [0.786, 2.589, 10.989], [6.264, 4.364, 6.055], [4.892, 5.917, 11.278], [10.019, 10.49, 9.571], [9.837, 5.473, 9.833], [4.898, 4.13, 8.727], [9.68, 2.294, 10.991], [6.743, 2.852, 5.605], [3.355, 4.049, 6.188], [1.34, 3.895, 11.719], [0.94, 9.397, 7.438], [4.732, 4.597, 5.5], [8.635, 9.6, 5.587], [7.46, 8.533, 9.488], [4.435, 9.845, 21.71], [0.974, 4.253, 18.637], [8.381, 1.049, 19.874], [6.749, 4.255, 17.619], [6.95, 5.711, 16.035], [7.204, 1.099, 23.47], [1.906, 9.843, 21.504], [0.664, 2.845, 23.092], [7.203, 8.101, 23.481], [4.984, 5.259, 16.112], [7.203, 4.594, 23.476], [4.76, 4.599, 23.518], [4.349, 7.959, 17.201], [4.76, 8.093, 23.521], [4.439, 2.847, 21.705], [8.01, 8.091, 19.826], [1.074, 1.36, 18.611], [8.502, 4.698, 19.838], [3.197, 4.666, 19.863], [0.073, 6.602, 18.79], [5.909, 2.846, 23.099], [9.682, 9.845, 21.713], [4.647, 4.784, 18.082], [3.077, 6.303, 17.724], [7.184, 2.95, 19.291], [4.762, 1.098, 23.521], [7.155, 6.354, 21.521], [5.907, 9.845, 23.102], [8.195, 9.803, 17.831], [5.847, 4.452, 19.817], [9.625, 4.754, 18.072], [0.658, 6.346, 23.095], [2.328, 2.804, 19.245], [2.054, 9.961, 19.315], [2.749, 9.471, 17.534], [3.321, 8.096, 21.99], [5.903, 6.346, 23.102], [9.223, 4.814, 16.123], [6.116, 7.659, 16.04], [8.568, 8.097, 22.003], [6.068, 1.385, 18.848], [7.153, 9.847, 21.517], [7.038, 6.199, 19.472], [4.438, 6.348, 21.702], [10.016, 4.599, 23.523], [5.378, 10.301, 14.09], [1.957, 8.099, 23.468], [5.406, 9.394, 18.219], [9.684, 6.349, 21.709], [1.962, 6.24, 19.341], [6.862, 10.044, 19.353], [3.212, 1.043, 19.908], [3.324, 4.597, 21.987], [3.463, 8.193, 15.402], [8.978, 2.806, 18.083], [1.91, 2.848, 21.504], [5.424, 6.709, 18.536], [1.957, 4.593, 23.461], [9.697, 0.89, 18.148], [3.326, 1.096, 21.987], [8.572, 4.598, 22.002], [10.017, 1.097, 23.521], [9.686, 2.849, 21.709], [0.662, 9.843, 23.094], [2.806, 8.077, 19.848], [8.574, 1.097, 21.999], [1.957, 1.094, 23.458], [7.141, 1.363, 16.013], [9.47, 8.121, 18.058], [1.908, 6.352, 21.508], [10.015, 8.094, 23.525], [7.159, 2.852, 21.515], [9.893, 0.664, 16.226], [3.353, 10.25, 12.361], [5.13, 8.063, 13.898], [7.628, 0.707, 12.403], [7.992, 9.88, 15.492], [1.647, 9.594, 15.566], [8.162, 6.482, 17.721], [10.315, 6.375, 14.596], [5.909, 5.138, 12.326], [3.858, 4.303, 14.145], [6.901, 4.057, 14.458], [0.108, 9.546, 18.94], [3.649, 3.047, 17.789], [8.766, 2.659, 15.149], [5.008, 1.114, 16.677], [10.302, 8.184, 16.283]]}, "run_times": ["melt and quench of 2 cells with the learned potential PET-MAD, 64 runs (160 atoms): 2,044 to 4,398 s each on 4 vCPUs (AMD EPYC, Intel Xeon).", "r²SCAN relaxation, 128 runs (160 atoms): 132 to 1,260 s each on 16 vCPUs (AMD EPYC, Intel Xeon).", "HSE06 single point, 4 runs (160 atoms): 402 to 963 s each on 16 vCPUs (AMD EPYC, Intel Xeon)."]}